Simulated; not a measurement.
{"title": "Selective deposition: HfCp₂Me₂ [bis(cyclopentadienyl)dimethylhafnium] on a layer of the inhibitor aniline on amorphous HfO₂ with 6.7 OH per nm²", "layer": {"each_molecule_binds_by": "aniline + OH* → C₆H₆N* + H₂O", "molecules_in_the_full_cell": 5, "molecules_per_nm2": 4.2, "note": "The layer is taken as given here, whether or not it would form and last at a process's temperature."}, "notation": "A star marks what is bound to the surface, and an inhibitor's group is written as its formula in square brackets.", "series": [{"series": "Selective deposition: HfCp₂Me₂ [bis(cyclopentadienyl)dimethylhafnium] on a layer of aniline on each surface", "what_changes": "the surface"}, {"series": "Selective deposition: each precursor on a layer of aniline on amorphous HfO₂ with 6.7 OH per nm²", "what_changes": "the precursor"}, {"series": "Selective deposition: HfCp₂Me₂ [bis(cyclopentadienyl)dimethylhafnium] on a layer of each inhibitor on amorphous HfO₂ with 6.7 OH per nm²", "what_changes": "the inhibitor"}], "method": {"slab": "The slab was cut from a glass that the learned potential PET-MAD-S 1.6 quenched from the melt, and that r²SCAN+rVV10 relaxed to zero stress. Its lower part is held, and carries three split water molecules. That potential placed the water, and annealed the slab, and r²SCAN+rVV10 then chose among several forms. Learned potentials proposed the layer's packing. For this record DFT relaxed all but the 49 held atoms of the slab's 160 (Hf₂₈C₃₀H₃₉N₅O₅₈), in a periodic cell of 11.05 by 10.82 Å at 92° (1.19 nm²) that is 35 Å high. Those atoms and that height are the full layer's.", "dft": "Plane-wave PAW DFT, with a cutoff of 540 eV (around which the plane waves fade out), the Γ point alone, Gaussian smearing of 0.01 eV and a dipole correction. Each gas is one molecule in a box, at the same cutoff. Structures were converged on r²SCAN+rVV10's own forces, to 0.05 eV/Å, or at worst 0.1, unless a doubt says otherwise, by our optimiser, in which a learned potential only chooses the next point. Each energy is then a single point with a search for lower electronic states, magnetic ones included. The values in HSE06-D3(BJ), optB88-vdW, rev-vdW-DF2 and ωB97M-V are such single points on r²SCAN+rVV10's structures, and not those methods' own minima or saddles.", "search": "The structures were proposed by the potential PET-MAD (PET-MAD-S 1.6, learned from r²SCAN without spin), with D3(BJ) added. For binding, the whole precursor was dropped on the layer from up to 30 starts, and the lowest were briefly annealed with the layer. A reaction's own start counts as bound too, unless the potential's way in to it has a hump that would hinder it. A lower start behind such a hump is noted, or listed as a reaction if it binds by over 1.8 eV. Each search's energies count from the lowest, in DFT, of a few forms of the layer alone, among them any lower one that it had itself made. These reactions were searched, unless a note says otherwise: the sort that is fastest on the clean face and up to two others, at the roomiest places that the layer leaves, and the likeliest of a few sorts of attack on the inhibitor. For each, the precursor was lowered into the layer from up to 30 starts, held with its bonds half made, and annealed. The lowest structures were climbed to saddles, or scanned along those bonds. Where the top was low, the precursor was also drawn back out by stages, to look for a higher point on its way in. DFT then converged the best path's top and its products, but didn't follow the path between them. A saddle has a negative curvature in DFT along the reacting bonds, and may have soft unstable motions besides. Where none was reached, the top is a structure that springs held, without the springs' energy, which can lie above or below the true saddle. Where the way in has a top too, the values are for the one whose free energy at 500 K is estimated to be higher, and each rate takes whichever is higher by its own method and temperature. One search or more was repeated with springs that keep the face's reacting atoms or the attacked inhibitor in place, as its first path had strayed. That can also bar a real path, such as one that pulls an atom out of the face. A second learned potential also annealed some of the best structures, and its structure is used where DFT found that clearly lower. A lower pose or path, or another reaction altogether, may exist.", "states": "All of these are r²SCAN+rVV10's, unless a key names another method. An atom's number is its place in the cell, and a bonded neighbour is any atom within about 1.3 times the sum of the covalent radii, which at a saddle can be a mere contact. Energies count from the surface before the step, with any arriving gas far away. A slab's gap and edges are those of the whole thin slab at its k-points, surface states and underside included, so they aren't the material's own. The dipole is the whole cell's, and is positive where its positive end is on top. The room above a site is the mean distance to the inhibitors' nearest heavy atom from points 1.5, 3 and 4.5 Å above it, each counted up to 6 Å. Positions are those of the precursor and the atoms that hold it, with the vacuum along +z.", "rates": "Rates are by transition-state theory, from each named method's energies on r²SCAN+rVV10's structures, with a value for each temperature. The spread is the range of the methods' logarithms. rev-vdW-DF2 and optB88-vdW are close kin, so their agreement shows little. Gases are ideal, with their translation, rigid rotation, symmetry number and spin. Calculated vibrations are r²SCAN+rVV10's harmonic ones, of the whole molecule and of the surface's light atoms that it engages. A small imaginary one counts as real, and any under 50 cm⁻¹ is raised to that. Estimated vibrations come from a rule of ours, which turns a gas's rigid motions into soft vibrations and is fitted to calculated ones, so their prefactors are only typical ones. On 919 calculated states, most of them outside that fit, it misses the free energy's thermal part by 12% on average (about 13-fold in a rate at 280 °C), and by far more with bulky ligands, so it's shifted to match a like calculated state where there is one. For a bulky precursor that is bonded or reacting on an insulator's layer, that shift instead comes from fits of ours to how tightly its structure is held, made on about 4,000 calculated states. With each face left out in turn, they miss those states' thermal part by 5% on average (about threefold in a rate at 250 °C). They're less sure in the most crowded states, and at a top that is no saddle. Every site is taken to cover 0.2 nm², to match the calculated one, to ignore its neighbours and to trap each molecule that strikes it while it's empty. Desorption follows from that by detailed balance. “At once” marks a constant over kT/h, about 10¹³ s⁻¹, where this theory fails and no spread is given. A reaction's rate is how fast an unreacted site is converted for good, if that were its only reaction. A product can fall back until its by-product leaves, or until a further step uses it up, which is assumed to take a second. Only the time that a site spends unreacted is counted, so a rate can exceed that step's. The rate includes the wait for a molecule, so it can't exceed the collisions, and methods that all reach that limit may still differ on the barrier. Tunnelling, other conformers and a weakly bound molecule's free gliding are left out, so the spread isn't the whole error. These are single steps on an ideal face, and not rates of growth."}, "known_errors": ["This method's transition states missed our check against measurements: r²SCAN+rVV10 put 18 of 19, mostly of small molecules on silicon and metals, lower against the gas than experiments do, and was off by 0.38 eV on average (76% of their mean size, or 3.7 decades in a rate at 250 °C), and rev-vdW-DF2 by 0.30 eV (59%). A second check judged r²SCAN+rVV10's mean errors by pass marks that we fixed beforehand. Its measurements are mostly of small molecules, and its desorptions mostly of weakly bound ones, near 200 K. The 55 free-energy barriers to desorption from metals were 22% off, mostly too high, which passes, but is no better than guessing one value for all (rev-vdW-DF2 was 30% off, mostly too low, and misses). Without Au and Ag r²SCAN+rVV10's error is 32%, which would miss. The 31 on bare oxides and graphite were 18% off, which passes (rev-vdW-DF2 was 29% off, and misses). The 20 prefactors of desorption were 1.5 decades off, mostly too high, which only just passes, but is no better than guessing one value for all. The 16 free-energy barriers to a first reaction on metals were 26% off, mostly too low, which misses (rev-vdW-DF2 was 26% off, mostly too low, and misses). The 14 free-energy barriers to a layer's decomposition on metals were 51% off, mostly too high, which misses, and is no better than guessing one value for all (rev-vdW-DF2 was 50% off, and misses). The worst was four times too high, in a perfect layer that left its fragments no free site, and 3 more layers gave no value. The 10 chances that a precursor reacts at a collision were 4.2 decades off, too high in 8, which misses, and is no better than guessing one value for all (rev-vdW-DF2 was 4.0 decades off, too high in 8, and misses). About half of those references are our estimates from the dose that saturates a face, whereas the calculation is for its best site. The 12 chances that H₂ or CH₄ reacts at a collision with a metal were 1.6 decades off, too high in 12, which passes (rev-vdW-DF2 was 1.0 decades off, too high in 10, and passes). The 43 full layers' densities were 27% off, which misses. On metals the outcome was right for 42 of 43 molecules that react on heating, and 18 of 27 that leave whole, which misses. Another 5 of its slowest cases hadn't ended. No rate was checked for a precursor of Mo, Ru or Hf, on a native oxide, or for any precursor on a layer.", "The layer is one packing in a small periodic cell, on an ideal slab, and a missing molecule repeats in every cell. A real layer has a range of gaps, and boundaries and dirt, and can spread aside to make room. A co-reactant can also change it, as by hydrolysing a silane's remaining ligands. So these numbers don't say whether a real film grows. No barrier in a layer has been checked against a measurement.", "Forty cases on layers were searched again, from another seed and with twice the effort. In r²SCAN+rVV10, 76 bound states moved by 0.06 eV on average (5% of the binding), and three were lower by 0.2 to 0.9 eV. 126 reactions' tops moved by 0.15 eV (13% of their mean distance from the gas's level): 12 were lower by 0.2 to 1.3 eV, and 14 higher by 0.2 to 1.0. So the fastest rate at 250 °C moved over a hundredfold on 17 of 75 faces. Both searches share their potentials and their rules for sites, and can miss the same path.", "Outside the rates, energies are electronic ones, extrapolated to no smearing, with no zero-point, thermal or entropy terms and no spin–orbit coupling. They hold for this slab and coverage, and the slab's size wasn't varied for this case.", "These are calculated steps on ideal slabs, and no forecast of whether or where a film grows, even where the methods agree. A rule that we built on such steps called 22 of 50 published cases of selective deposition rightly (44%), where always saying “no selectivity” gets 25."], "doubts": ["This is one patch of 1.2 nm² of one glass, whose sites differ from each other and from other patches'."], "on_the_full_layer": {"the_layer_alone": {"room_above_the_roomiest_site_Å": 2.8, "gap_eV": {"r²SCAN+rVV10": 2.84, "HSE06-D3(BJ)": 3.63}, "band_edges_from_the_vacuum_eV": {"r²SCAN+rVV10": {"highest_filled": -4.64, "lowest_empty": -1.8}, "HSE06-D3(BJ)": {"highest_filled": -5.01, "lowest_empty": -1.38}}, "dipole_e_Å": 0.19}, "binding": {"value": {"quantity": "adsorption energy of the whole precursor, which is negative where it binds", "eV": {"r²SCAN+rVV10": -0.67, "HSE06-D3(BJ)": -0.72, "optB88-vdW": -0.85, "rev-vdW-DF2": -0.58, "ωB97M-V": -0.8}, "agreement": "The slab's 5 methods with dispersion agree on the sign, and span 0.27 eV, or 40% of r²SCAN+rVV10's value."}, "held_by": "no bond or hydrogen bond, going by distances", "shortest_distances_Å": {"its H to an inhibitor's C": 2.57}, "height_of_its_Hf_above_the_undisturbed_layer's_highest_heavy_atom_Å": 1.6, "bader_charge_of_the_bound_molecule_e": -0.01}, "reactions": [{"sort": "exchange of its Me with the face's O–H", "equation": "O–H* + HfCp₂Me₂ → O–Hf(C₅H₅)₂Me* + CH₄"}, {"sort": "exchange of its C₅H₅ with the face's O–H", "equation": "O–H* + HfCp₂Me₂ → O–Hf(C₅H₅)Me₂* + CpH"}, {"sort": "an attack at the N that anchors the inhibitor, with a ligand going to the face's Hf", "equation": "[C₆H₆N]* + HfCp₂Me₂ → Me* + [C₆H₆N]Hf(C₅H₅)₂Me", "outcome": "DFT converged a saddle, which in the learned potential leads from the whole precursor to the products. On the way in between the inhibitors, the potential found no hump that lay above both its own top of the reaction and a level 1.1 eV under the gas.", "values": [{"quantity": "energy of the saddle, from the layer and the gas apart", "eV": {"r²SCAN+rVV10": 1.71, "HSE06-D3(BJ)": 1.73, "optB88-vdW": 1.49, "rev-vdW-DF2": 1.93, "ωB97M-V": 1.21}, "agreement": "The slab's 5 methods with dispersion agree on the sign, and span 0.72 eV, or 42% of r²SCAN+rVV10's value."}, {"quantity": "barrier, from the bound precursor to the saddle", "eV": {"r²SCAN+rVV10": 2.38, "HSE06-D3(BJ)": 2.45, "optB88-vdW": 2.34, "rev-vdW-DF2": 2.51, "ωB97M-V": 2.02}, "agreement": "The slab's 5 methods with dispersion span 0.49 eV, or 21% of r²SCAN+rVV10's value."}, {"quantity": "reaction energy with all the products on the surface, from the layer and the gas apart", "eV": {"r²SCAN+rVV10": -0.54, "HSE06-D3(BJ)": -0.6, "optB88-vdW": -0.72, "rev-vdW-DF2": -0.45, "ωB97M-V": -0.64}, "agreement": "The slab's 5 methods with dispersion agree on the sign, and span 0.27 eV, or 50% of r²SCAN+rVV10's value."}, {"quantity": "reaction energy with its last product in the gas, from the layer and the gas apart", "eV": {"r²SCAN+rVV10": 0.42, "HSE06-D3(BJ)": 0.47, "optB88-vdW": 0.51, "rev-vdW-DF2": 0.41, "ωB97M-V": 0.48}, "agreement": "The slab's 5 methods with dispersion agree on the sign, and span 0.10 eV, or 24% of r²SCAN+rVV10's value."}], "states": [{"state": "the reaction's top", "energy_eV": 1.71, "lengths_Å": {"Hf161–N122": 2.85, "C182–Hf55": 2.35, "Hf161–C182": 2.62, "N122–Hf55": 2.57}, "height_of_its_Hf_above_the_undisturbed_layer's_highest_heavy_atom_Å": -1.3, "other_changes_among_the_surface's_own_bonds": "Hf73–O92 formed", "bonded_neighbours_Å": {"Hf55": "O80 2.06, O70 2.14, O92 2.22, N135 2.34, N148 2.40, N122 2.57, C182 2.35", "N122": "H129 1.02, C123 1.42, Hf55 2.57", "Hf161": "H185 2.25, 12 C at 2.27 to 2.62", "C182": "H183 1.08, H184 1.09, H185 1.10, Hf55 2.35, Hf161 2.62"}, "bader_charges_e": {"Hf55": 2.62, "N122": -1.25, "Hf161": 2.15, "C182": -0.49}, "gap_eV": {"r²SCAN+rVV10": 3.03, "HSE06-D3(BJ)": 3.76}, "dipole_e_Å": 0.76}, {"state": "the products on the surface", "energy_eV": -0.54, "lengths_Å": {"Hf161–N122": 2.09, "C182–Hf55": 2.25, "Hf161–C182": 4.67, "N122–Hf55": 5.51}, "height_of_its_Hf_above_the_undisturbed_layer's_highest_heavy_atom_Å": 0.6, "bonded_neighbours_Å": {"Hf55": "O70 2.04, O80 2.07, O92 2.13, C182 2.25, N135 2.30, N148 2.35", "N122": "H129 1.02, C123 1.38, Hf161 2.09", "Hf161": "N122 2.09, 11 C at 2.23 to 2.56", "C182": "H183 1.09, H185 1.09, H184 1.11, Hf55 2.25"}, "bader_charges_e": {"Hf55": 2.58, "N122": -1.33, "Hf161": 2.24, "C182": -0.52}, "gap_eV": {"r²SCAN+rVV10": 2.87, "HSE06-D3(BJ)": 3.68}, "dipole_e_Å": 0.31}, {"state": "the surface without what leaves", "energy_eV": 0.42, "lengths_Å": {"C182–Hf55": 2.25}, "bonded_neighbours_Å": {"Hf55": "O70 2.04, O80 2.08, O92 2.13, C182 2.25, N135 2.31, N148 2.35", "C182": "H183 1.09, H185 1.09, H184 1.11, Hf55 2.25"}, "bader_charges_e": {"Hf55": 2.58, "C182": -0.52}, "gap_eV": {"r²SCAN+rVV10": 3.23, "HSE06-D3(BJ)": 4.0}, "dipole_e_Å": 0.29}], "positions_Å": {"the reaction's top": "Hf55 4.17 4.83 17.34; O70 5.71 5.54 16.03; O80 3.22 5.15 15.54; O92 2.99 2.97 17.04; N122 3.64 4.14 19.76; C123 2.39 3.94 20.41; H129 4.12 3.25 19.83; N135 5.59 2.97 17.58; N148 2.86 6.83 17.53; Hf161 5.75 4.95 21.49; C162 7.43 3.47 22.63; C163 6.19 3.11 23.19; C164 5.41 2.52 22.18; C165 6.19 2.47 21.00; C166 7.44 3.04 21.28; H167 8.23 3.98 23.15; H168 5.88 3.28 24.21; H169 4.41 2.12 22.30; H170 5.91 1.99 20.08; H171 8.25 3.16 20.58; C172 4.43 5.59 23.49; C173 5.75 6.06 23.74; C174 6.02 7.09 22.83; C175 4.89 7.27 22.01; C176 3.90 6.34 22.42; H177 3.91 4.82 24.04; H178 6.42 5.69 24.50; H179 6.95 7.64 22.75; H180 4.81 7.98 21.21; H181 2.92 6.21 21.98; C182 5.54 5.76 19.01; H183 6.42 6.38 18.91; H184 4.80 6.19 19.67; H185 5.85 4.73 19.25; C186 7.75 5.91 20.96; H187 8.49 5.89 21.77; H188 7.63 6.95 20.64; H189 8.18 5.35 20.12"}}], "not_searched": ["The clean face's reaction HfCp₂Me₂ → Hf(C₅H₅)₂Me* + Me* wasn't searched here."], "rates": {"celsius": [150, 250, 350], "gas_pressure_Pa": 10, "log10_collisions_with_a_site_per_second": [4.1, 4.1, 4.1], "the_whole_molecule": {"vibrations": "estimated", "entropy_of_adsorption_J_per_mol_K_at_250_C_and_1_bar": -190, "desorption": {"log10_prefactor_per_second_at_250_C": 17.8, "arrhenius_activation_energy_eV_at_250_C": {"r²SCAN+rVV10": 0.56, "optB88-vdW": 0.74, "HSE06-D3(BJ)": 0.61, "ωB97M-V": 0.69}, "log10_rate_constant_per_second": {"r²SCAN+rVV10": [11.1, 12.4, "at once"], "rev-vdW-DF2": [12.3, "at once", "at once"], "optB88-vdW": [9.0, 10.7, 11.8], "HSE06-D3(BJ)": [10.6, 12.0, 12.9], "ωB97M-V": [9.5, 11.1, 12.2], "spread": [3.3, null, null]}}, "log10_share_of_sites_taken_if_it_did_not_react": {"r²SCAN+rVV10": [-7.0, -8.3, -9.2], "rev-vdW-DF2": [-8.1, -9.2, -10.0], "optB88-vdW": [-4.8, -6.6, -7.8], "HSE06-D3(BJ)": [-6.4, -7.9, -8.8], "ωB97M-V": [-5.4, -7.0, -8.1], "spread": [3.3, 2.6, 2.2]}}, "reactions": [{"equation": "O–H* + HfCp₂Me₂ → O–Hf(C₅H₅)₂Me* + CH₄"}, {"equation": "O–H* + HfCp₂Me₂ → O–Hf(C₅H₅)Me₂* + CpH"}, {"equation": "[C₆H₆N]* + HfCp₂Me₂ → Me* + [C₆H₆N]Hf(C₅H₅)₂Me, where the inhibitor's group is in square brackets", "vibrations": "estimated", "over_its_transition_state_from_the_bound_molecule": {"log10_prefactor_per_second_at_250_C": 10.3, "arrhenius_activation_energy_eV_at_250_C": {"r²SCAN+rVV10": 2.41, "rev-vdW-DF2": 2.54, "optB88-vdW": 2.37, "HSE06-D3(BJ)": 2.48, "ωB97M-V": 2.05}, "log10_rate_constant_per_second": {"r²SCAN+rVV10": [-18.4, -12.9, -9.2], "rev-vdW-DF2": [-19.9, -14.2, -10.3], "optB88-vdW": [-18.0, -12.6, -8.9], "HSE06-D3(BJ)": [-19.2, -13.6, -9.8], "ωB97M-V": [-14.1, -9.5, -6.3], "spread": [5.8, 4.7, 4.0]}}, "log10_reverse_rate_constant_per_second": {"r²SCAN+rVV10": [-15.7, -10.6, -7.2], "rev-vdW-DF2": [-17.3, -11.9, -8.2], "optB88-vdW": [-15.4, -10.3, -6.9], "HSE06-D3(BJ)": [-16.7, -11.4, -7.8], "ωB97M-V": [-11.0, -6.8, -3.9], "spread": [6.3, 5.1, 4.3]}, "desorption_of_its_by_product": {"log10_prefactor_per_second_at_250_C": 18.6, "arrhenius_activation_energy_eV_at_250_C": {"r²SCAN+rVV10": 0.82, "rev-vdW-DF2": 0.71, "optB88-vdW": 1.09, "HSE06-D3(BJ)": 0.93, "ωB97M-V": 0.97}, "log10_rate_constant_per_second": {"r²SCAN+rVV10": [8.9, 10.8, 12.0], "rev-vdW-DF2": [10.1, 11.8, 12.8], "optB88-vdW": [5.6, 8.1, 9.8], "HSE06-D3(BJ)": [7.6, 9.7, 11.1], "ωB97M-V": [7.0, 9.3, 10.8], "spread": [4.5, 3.7, 3.0]}}, "log10_chance_that_a_colliding_molecule_reacts_before_it_leaves": {"r²SCAN+rVV10": [-29.6, -25.4, -22.5], "rev-vdW-DF2": [-32.2, -27.5, -24.3], "optB88-vdW": [-27.0, -23.3, -20.7], "HSE06-D3(BJ)": [-29.8, -25.6, -22.7], "ωB97M-V": [-23.6, -20.6, -18.5], "spread": [8.6, 6.9, 5.8]}, "log10_rate_per_site_per_second_if_it_were_the_only_reaction": {"r²SCAN+rVV10": [-25.4, -21.3, -18.4], "rev-vdW-DF2": [-28.1, -23.4, -20.2], "optB88-vdW": [-22.8, -19.2, -16.7], "HSE06-D3(BJ)": [-25.6, -21.5, -18.6], "ωB97M-V": [-19.5, -16.5, -14.4], "spread": [8.6, 6.9, 5.8]}}]}}, "on_the_layer_with_one_molecule_missing": {"the_layer_alone": {"room_above_the_roomiest_site_Å": 2.9, "gap_eV": {"r²SCAN+rVV10": 3.26, "HSE06-D3(BJ)": 4.05}, "band_edges_from_the_vacuum_eV": {"r²SCAN+rVV10": {"highest_filled": -4.84, "lowest_empty": -1.58}, "HSE06-D3(BJ)": {"highest_filled": -5.21, "lowest_empty": -1.16}}, "dipole_e_Å": 0.34}, "binding": {"value": {"quantity": "adsorption energy of the whole precursor, which is negative where it binds", "eV": {"r²SCAN+rVV10": -0.79, "HSE06-D3(BJ)": -0.85, "optB88-vdW": -0.97, "rev-vdW-DF2": -0.67, "ωB97M-V": -0.92}, "agreement": "The slab's 5 methods with dispersion agree on the sign, and span 0.30 eV, or 38% of r²SCAN+rVV10's value."}, "held_by": "no bond or hydrogen bond, going by distances", "shortest_distances_Å": {"its C to an inhibitor's H": 2.78}, "height_of_its_Hf_above_the_undisturbed_layer's_highest_heavy_atom_Å": 1.5, "bader_charge_of_the_bound_molecule_e": -0.01}, "reactions": [{"sort": "exchange of its Me with the face's O–H", "equation": "O–H* + HfCp₂Me₂ → O–Hf(C₅H₅)₂Me* + CH₄"}, {"sort": "exchange of its C₅H₅ with the face's O–H", "equation": "O–H* + HfCp₂Me₂ → O–Hf(C₅H₅)Me₂* + CpH"}, {"sort": "an attack at the inhibitor's own N–H", "equation": "[C₆H₅N]H* + HfCp₂Me₂ → [C₆H₅N]Hf(C₅H₅)₂Me* + CH₄"}], "not_searched": ["The clean face's reaction HfCp₂Me₂ → Hf(C₅H₅)₂Me* + Me* wasn't searched here."], "rates": {"celsius": [150, 250, 350], "gas_pressure_Pa": 10, "log10_collisions_with_a_site_per_second": [4.1, 4.1, 4.1], "the_whole_molecule": {"vibrations": "estimated", "entropy_of_adsorption_J_per_mol_K_at_250_C_and_1_bar": -190, "desorption": {"log10_prefactor_per_second_at_250_C": 17.8, "arrhenius_activation_energy_eV_at_250_C": {"r²SCAN+rVV10": 0.68, "rev-vdW-DF2": 0.56, "optB88-vdW": 0.85, "HSE06-D3(BJ)": 0.74, "ωB97M-V": 0.81}, "log10_rate_constant_per_second": {"r²SCAN+rVV10": [9.7, 11.2, 12.3], "rev-vdW-DF2": [11.1, 12.4, "at once"], "optB88-vdW": [7.6, 9.6, 10.9], "HSE06-D3(BJ)": [9.0, 10.7, 11.8], "ωB97M-V": [8.1, 10.0, 11.2], "spread": [3.5, 2.8, null]}}, "log10_share_of_sites_taken_if_it_did_not_react": {"r²SCAN+rVV10": [-5.5, -7.1, -8.2], "rev-vdW-DF2": [-7.0, -8.3, -9.2], "optB88-vdW": [-3.5, -5.5, -6.8], "HSE06-D3(BJ)": [-4.8, -6.6, -7.8], "ωB97M-V": [-4.0, -5.9, -7.2], "spread": [3.5, 2.8, 2.4]}}, "reactions": [{"equation": "O–H* + HfCp₂Me₂ → O–Hf(C₅H₅)₂Me* + CH₄"}, {"equation": "O–H* + HfCp₂Me₂ → O–Hf(C₅H₅)Me₂* + CpH"}, {"equation": "[C₆H₅N]H* + HfCp₂Me₂ → [C₆H₅N]Hf(C₅H₅)₂Me* + CH₄, where the inhibitor's group is in square brackets", "vibrations": "calculated and estimated", "over_its_transition_state_from_the_bound_molecule": {"log10_prefactor_per_second_at_250_C": 10.9, "arrhenius_activation_energy_eV_at_250_C": {"r²SCAN+rVV10": 1.71, "rev-vdW-DF2": 1.77, "optB88-vdW": 1.65, "HSE06-D3(BJ)": 1.78, "ωB97M-V": 1.63}, "log10_rate_constant_per_second": {"r²SCAN+rVV10": [-9.5, -5.6, -3.0], "rev-vdW-DF2": [-10.2, -6.2, -3.4], "optB88-vdW": [-8.7, -5.0, -2.5], "HSE06-D3(BJ)": [-10.4, -6.3, -3.6], "ωB97M-V": [-8.6, -4.9, -2.3], "spread": [1.8, 1.4, 1.3]}}, "log10_reverse_rate_constant_per_second": {"r²SCAN+rVV10": [2.5, 4.4, 5.7], "rev-vdW-DF2": [2.9, 4.7, 6.0], "optB88-vdW": [1.9, 3.9, 5.3], "HSE06-D3(BJ)": [2.7, 4.6, 5.8], "ωB97M-V": [0.5, 2.8, 4.4], "spread": [2.4, 1.9, 1.6]}, "log10_chance_that_a_colliding_molecule_reacts_before_it_leaves": {"r²SCAN+rVV10": [-19.1, -16.8, -15.2], "rev-vdW-DF2": [-21.3, -18.6, -16.7], "optB88-vdW": [-16.4, -14.6, -13.3], "HSE06-D3(BJ)": [-19.4, -17.0, -15.4], "ωB97M-V": [-16.7, -14.9, -13.6], "spread": [4.9, 4.0, 3.4]}, "log10_rate_per_site_per_second_if_it_were_the_only_reaction": {"r²SCAN+rVV10": [-15.0, -12.7, -11.2], "rev-vdW-DF2": [-17.2, -14.5, -12.6], "optB88-vdW": [-12.2, -10.5, -9.3], "HSE06-D3(BJ)": [-15.2, -12.9, -11.3], "ωB97M-V": [-12.6, -10.8, -9.5], "spread": [5.0, 4.0, 3.3]}}]}}, "run_times": ["annealing of the layer with the learned potential PET-MAD and D3(BJ), 2 runs (149 to 160 atoms): 426 to 686 s each on 16 vCPUs (AMD EPYC, Intel Xeon).", "search for the precursor's poses on the layer with the learned potential PET-MAD and D3(BJ), 2 runs (178 to 189 atoms): 666 to 1,104 s each on 16 vCPUs (AMD EPYC).", "search for the precursor's reaction in the layer with the learned potential PET-MAD and D3(BJ), 8 runs (178 to 189 atoms): 1,659 to 3,456 s each on 16 vCPUs (AMD EPYC).", "r²SCAN+rVV10 relaxation of a molecule in the DFT code, with the learned potential PET-MAD choosing the steps, 2 runs (29 to 38 atoms): 43 to 130 s each on 16 vCPUs (AMD EPYC).", "r²SCAN+rVV10 single point of a molecule in the DFT code, with a search for lower electronic states, 2 runs (29 to 38 atoms): 41 to 79 s each on 16 vCPUs (AMD EPYC).", "r²SCAN+rVV10 relaxation, with the learned potential PET-MAD choosing the steps, 18 runs (149 to 189 atoms): 47 to 1,047 s each on 16 vCPUs (AMD EPYC, Intel Xeon).", "anneals by molecular dynamics, and relaxations with a learned potential, and not DFT, 6 runs (178 to 189 atoms): 65 to 232 s each on one shared H100.", "r²SCAN+rVV10 single point, with a search for lower electronic states, 18 runs (149 to 189 atoms): 215 to 993 s each on 16 vCPUs (AMD EPYC, Intel Xeon).", "r²SCAN+rVV10 held relaxation, with the learned potential PET-MAD choosing the steps, 2 runs (189 atoms): 96 to 136 s each on 16 vCPUs (AMD EPYC).", "r²SCAN+rVV10 search for a saddle in the DFT code, with the learned potential PET-MAD choosing the steps, 5 runs (178 to 189 atoms): 108 to 524 s each on 16 vCPUs (AMD EPYC, Intel Xeon).", "rev-vdW-DF2 single point, with a search for lower electronic states, 2 runs (149 to 160 atoms): 88 to 135 s each on 16 vCPUs (AMD EPYC).", "optB88-vdW single point, with a search for lower electronic states, 2 runs (149 to 160 atoms): 91 to 100 s each on 16 vCPUs (AMD EPYC).", "HSE06-D3(BJ) single point, with a search for lower electronic states (160 atoms): 20 s on one H200.", "ωB97M-V single point, with a search for lower electronic states, 2 runs (149 to 160 atoms): 49 to 51 s each on one H200.", "rev-vdW-DF2 single point of a molecule in the DFT code, with a search for lower electronic states, 2 runs (29 to 38 atoms): 24 to 38 s each on 16 vCPUs (AMD EPYC, Intel Xeon).", "optB88-vdW single point of a molecule in the DFT code, with a search for lower electronic states, 2 runs (29 to 38 atoms): 30 to 37 s each on 16 vCPUs (AMD EPYC).", "HSE06-D3(BJ) single point of a molecule in the DFT code, with a search for lower electronic states (29 atoms): 14 s on one H200.", "ωB97M-V single point of a molecule in the DFT code, with a search for lower electronic states (29 atoms): 17 s on one H200.", "HSE06-D3(BJ) single point of a molecule in the DFT code, with a search for lower electronic states (38 atoms): 118 s on 16 vCPUs (Intel Xeon).", "ωB97M-V single point of a molecule in the DFT code, with a search for lower electronic states (38 atoms): 676 s on 16 vCPUs (Intel Xeon).", "rev-vdW-DF2 single points on 6 structures in the DFT code, with a search for lower electronic states (189 atoms): 1,039 s on 16 vCPUs (Intel Xeon).", "optB88-vdW single points on 6 structures in the DFT code, with a search for lower electronic states (189 atoms): 1,592 s on 16 vCPUs (Intel Xeon).", "HSE06-D3(BJ) single points on 6 structures in the DFT code, with a search for lower electronic states (189 atoms): 10,157 s on 16 vCPUs (Intel Xeon).", "ωB97M-V single points on 6 structures in the DFT code, with a search for lower electronic states (189 atoms): 18,427 s on 16 vCPUs (Intel Xeon).", "r²SCAN+rVV10 relaxation of a molecule in the DFT code, with the learned potential PET-MAD choosing the steps, 2 runs (5 to 11 atoms): 27 to 29 s each on 8 vCPUs (AMD EPYC).", "r²SCAN+rVV10 single point of a molecule in the DFT code, with a search for lower electronic states, 2 runs (5 to 11 atoms): 23 to 53 s each on 8 vCPUs (AMD EPYC).", "HSE06-D3(BJ) single point, with a search for lower electronic states (149 atoms): 21 s on one H100.", "rev-vdW-DF2 single point of a molecule in the DFT code, with a search for lower electronic states, 2 runs (5 to 11 atoms): 16 to 24 s each on 8 vCPUs (AMD EPYC).", "optB88-vdW single point of a molecule in the DFT code, with a search for lower electronic states, 2 runs (5 to 11 atoms): 17 s each on 8 vCPUs (AMD EPYC).", "HSE06-D3(BJ) single point of a molecule in the DFT code, with a search for lower electronic states, 2 runs (5 to 11 atoms): 14 to 21 s each on 8 vCPUs (AMD EPYC).", "ωB97M-V single point of a molecule in the DFT code, with a search for lower electronic states, 2 runs (5 to 11 atoms): 60 to 65 s each on 8 vCPUs (AMD EPYC).", "rev-vdW-DF2 single points on 10 structures in the DFT code, with a search for lower electronic states (178 atoms): 1,027 s on 16 vCPUs (Intel Xeon).", "optB88-vdW single points on 10 structures in the DFT code, with a search for lower electronic states (178 atoms): 1,043 s on 16 vCPUs (Intel Xeon).", "HSE06-D3(BJ) single points on 10 structures in the DFT code, with a search for lower electronic states (178 atoms): 6,712 s on 16 vCPUs (AMD EPYC).", "ωB97M-V single points on 10 structures in the DFT code, with a search for lower electronic states (178 atoms): 28,770 s on 16 vCPUs (Intel Xeon).", "r²SCAN+rVV10 force constants by finite differences in the DFT code, 5 runs (29 to 178 atoms): 220 to 2,617 s each on 16 vCPUs (AMD EPYC, Intel Xeon)."]}